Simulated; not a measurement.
{"formula": "Mg2SnVO6", "space_group": "P1", "property": "spontaneous polarisation and its reversal", "method": {"name": "r²SCAN+U (U = 1 eV on V), by the Berry phase along a path from a relaxed non-polar structure, at 0 K", "program": "The DFT code, with our own scripts for that structure, the path, the branch and the barrier", "known_error": "In our tests on 22 ferroelectric phases, the polarisation at 0 K was typically 28% from the one measured at finite temperature and usually too high, by half or more in all five with barriers under 5 meV per atom. At worst it was 6.6 times the measured one in SrBi₂Ta₂O₉ and 3.5 times in Sn₂P₂S₆, or 1.9 and 2.3 times other published values, which we took up only after seeing those misses. No measurement tests the barrier or the field."}, "notes": ["The polarisation by this route is the change from the reference, a non-polar structure halfway to the reversed crystal, on the one branch that the Berry phase follows over 10 points of a path from there to the crystal, which are interpolated and not relaxed. It is the charge that this route carries, and one that moves other atoms, or turns whole molecules, can give another size or the opposite sign.", "The components add as vectors along the cell's oblique axes, and so aren't projections.", "The shifts of the crystal's sites run from the reference to the crystal, and are measured from the mean of the O atoms.", "References were sought only in the crystal's primitive cell. An antipolar order that needs a larger cell wasn't tried, and could lie far lower, even below the crystal.", "Where a cation has a lone pair, as Pb, Bi and Sn can, r²SCAN can greatly overstate the polar distortion, as it did in PbTiO₃ and Sn₂P₂S₆.", "The values leave out spin–orbit coupling.", "The remaining notes are on the crystal's structure and ground state.", "r²SCAN+U can choose the wrong magnetic order, or give one to a crystal that really has none.", "A U can give moments to a compound with one d electron that really has none, as it does the metal SrVO₃, and VO₂, whose ions really pair."], "caution": "Some of these results are doubtful; see the notes after them.", "structure": {"cell": {"a": 5.107, "b": 5.133, "c": 5.451, "alpha": 62.19, "beta": 62.4, "gamma": 60.71}, "sites": [["Mg", "1a", 0, 0, 0], ["Mg", "1a", 0.4945, 0.5075, 0.5037], ["Sn", "1a", 0.791, 0.7901, 0.6346], ["V", "1a", 0.2914, 0.2998, 0.1275], ["O", "1a", 0.088, 0.4002, 0.8375], ["O", "1a", 0.1776, 0.9257, 0.3249], ["O", "1a", 0.3938, 0.6885, 0.8293], ["O", "1a", 0.5479, 0.2015, 0.32], ["O", "1a", 0.6745, 0.0974, 0.8292], ["O", "1a", 0.9088, 0.5825, 0.3209]], "relaxed_in": "r²SCAN+U (U = 1 eV on V)", "starting_structure": "a calculated one from the Alexandria database"}, "values": {"spontaneous_polarisation_μC_per_cm2": null, "switching_barrier_upper_bound_meV_per_atom": 99.4, "polar_well_depth_upper_bound_meV_per_atom": null, "ideal_switching_field_upper_bound_MV_per_cm": null, "polarisation_by_this_route_μC_per_cm2": 83.5, "its_components_along_the_axes_μC_per_cm2": {"a": -16.4, "b": -34.4, "c": 97.9}, "quanta_between_branches_μC_per_cm2": {"a": 77.9, "b": 78.3, "c": 83.2}, "shifts_along_the_polarisation_Å": {"Mg1": 0.14, "Mg2": 1.46, "Sn": 0.27, "V": 0.24, "O1": -0.07, "O2": 0.11, "O3": -0.13, "O4": 0.11, "O5": -0.11, "O6": 0.09}, "reference_band_gap_eV": 1.06, "reference_energy_above_the_crystal_meV_per_atom": null, "reference_structure": {"space_group": "P-1", "cell": {"a": 5.084, "b": 5.143, "c": 5.579, "alpha": 62.82, "beta": 63.29, "gamma": 60.43}, "sites": [["Mg", "2i", 0.2052, 0.1982, 0.3934], ["Sn", "1a", 0, 0, 0], ["V", "1h", 0.5, 0.5, 0.5], ["O", "2i", 0.1267, 0.7705, 0.7235], ["O", "2i", 0.2429, 0.6131, 0.28], ["O", "2i", 0.3819, 0.128, 0.7246]]}}, "ground_state": {"method": "r²SCAN+U", "program": "dft", "energy_above_hull_meV_per_atom": 52, "magnetic_order": "ferromagnetic"}, "notes_on_the_results": {"notes": ["The polarisation is given as this route's and not as the crystal's, since the crystal nearly has a centre of symmetry but for the order of its elements. The route takes ions to other sites, and the crystal's own distortion may give far less.", "Relaxed with its symmetry held, the reference came out 45.2 meV per atom above the crystal. It is given with its own axes, origin and order of sites.", "The path has a hump, 47% of the way from the crystal to the reference. It may be far smaller or absent on a better path, and another route could be easier. Without the hump, the barrier would be the reference's own height.", "The ideal field, which is too unsure to be given as a value, came out as at most 54.8 MV/cm, from the path's steepest slope of the energy against the polarisation, with the whole crystal turning over at once. Real crystals switch at far lower fields, by moving the walls between domains, if they don't break down first.", "The path has a gap at every point that was calculated.", "With a U this crystal's electrons have several states, which weren't searched again in the reference. That could therefore lie lower, so its energy, the well's depth and the field aren't given as values. Where a reference slides back into the crystal, it is relaxed again from a symmetric filling of the orbitals, which can leave it tens of meV per atom too high."]}, "run_times": {"this_property": ["r²SCAN+U relaxation, 2 runs (10 atoms, spin-polarised): 27 s (392 k-points, 2 steps) and 31 s (108 k-points, 11 steps) on 16 vCPUs (AMD EPYC).", "r²SCAN+U single point with band energies, 3 runs (10 atoms, 392 k-points, spin-polarised): from 26 s (bands at 15 k-points) to 61 s (bands at 263 k-points) on 16 vCPUs, summing to 1.9 min.", "r²SCAN+U single point with Berry-phase polarisation, 12 runs (10 atoms, 448 k-points, spin-polarised): 18 to 39 s each on 16 vCPUs (AMD EPYC), summing to 6.2 min.", "Together these used 2.4 vCPU-hours."]}}